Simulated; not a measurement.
{"formula": "Sb8Se9S3", "space_group": "P-1", "property": "band gap under pressure", "method": {"name": "r²SCAN+rVV10, from cells of slightly less and more volume with the shape and atoms relaxed, at 0 K", "program": "dft", "known_error": "In our tests of r²SCAN on nine mostly stiff crystals without moments, the gap's dE/d ln V was on average 1.0 eV from the measured one and its dE/dP 7 meV per GPa, though a soft crystal's error per GPa can be many times that."}, "notes": ["Its molecules, chains or layers are only weakly bound to one another, so the modulus, and any slope per GPa, is rough.", "The slopes leave out spin–orbit coupling, which can change them.", "The remaining notes are on the crystal's structure and ground state.", "Without spin–orbit coupling, a narrow gap in r²SCAN+rVV10 of a compound of Sb, Te, Hg or Tl can be too wide as well as too narrow."], "caution": "Some of these results are doubtful; see the notes after them.", "structure": {"cell": {"a": 7.898, "b": 11.54, "c": 12.559, "alpha": 90.37, "beta": 108.2, "gamma": 90.02}, "sites": [["Sb", "2i", 0.0493, 0.0288, 0.3581], ["Sb", "2i", 0.1053, 0.171, 0.9699], ["Sb", "2i", 0.1381, 0.6721, 0.5292], ["Sb", "2i", 0.1985, 0.5413, 0.1464], ["Sb", "2i", 0.3139, 0.4683, 0.8601], ["Sb", "2i", 0.3562, 0.3255, 0.4668], ["Sb", "2i", 0.3852, 0.8298, 0.0282], ["Sb", "2i", 0.4452, 0.9642, 0.6465], ["Se", "2i", 0.0241, 0.306, 0.7915], ["Se", "2i", 0.0596, 0.4459, 0.3689], ["Se", "2i", 0.098, 0.6306, 0.9469], ["Se", "2i", 0.2277, 0.8086, 0.7103], ["Se", "2i", 0.2669, 0.1867, 0.2876], ["Se", "2i", 0.3109, 0.0521, 0.8715], ["Se", "2i", 0.3503, 0.8682, 0.4486], ["Se", "2i", 0.4382, 0.5566, 0.6272], ["Se", "2i", 0.4806, 0.6962, 0.2111], ["S", "2i", 0.1478, 0.1194, 0.5452], ["S", "2i", 0.1834, 0.9383, 0.1169], ["S", "2i", 0.3996, 0.382, 0.0477]], "relaxed_in": "r²SCAN+rVV10", "starting_structure": "an ordered model of a disordered alloy, made by putting other elements into a structure from the Materials Project or the Crystallography Open Database and relaxing it with the learned potential PET-OMat"}, "values": {"gap_slope_with_pressure_meV_per_GPa": -25.8, "gap_slope_with_log_volume_eV": 0.61, "least_direct_gap_slope_with_log_volume_eV": 0.74, "hydrostatic_bulk_modulus_GPa": 23.7}, "ground_state": {"method": "r²SCAN+rVV10", "program": "dft", "energy_above_hull_meV_per_atom": 3, "band_gap_eV": 1.15, "band_gap_with_spin_orbit_eV": 1.1, "magnetic_order": "none"}, "notes_on_the_results": {"notes": ["With 2% less and more volume (steps of 0.02 in ln V), and the shape and atoms relaxed, the pressure changes by +0.51 and −0.43 GPa, which is a bulk modulus of 23.7 GPa. Each 1% of volume changes a by 0.08%, b by 0.32% and c by 0.54%, and the angles too.", "The r²SCAN+rVV10 gap changes by −12 meV when squeezed and by +12 meV when stretched, so dE/d ln V is 0.61 eV and dE/dP is −25.8 meV per GPa.", "The least direct gap changes by −15 meV when squeezed and by +14 meV when stretched, so its dE/d ln V is 0.74 eV and its dE/dP is −31.1 meV per GPa.", "A slope of under 1 eV in the volume is within the method's error, so even its sign is unsure."]}, "run_times": {"this_property": ["r²SCAN+rVV10 relaxation in a fixed cell, 11 runs (40 atoms, 40 k-points): from 72 s (3 steps) to 4.7 min (7 steps) on 16 vCPUs (AMD EPYC), summing to 29 min.", "r²SCAN+rVV10 single point with band energies, 3 runs (40 atoms, 12 k-points, bands at 35 k-points): 34 to 48 s each on 16 vCPUs (AMD EPYC), summing to 1.9 min.", "Together these used 8.2 vCPU-hours."]}}